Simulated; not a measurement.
{"formula": "Ca3Cu4Si4", "space_group": "Immm", "property": "surface energy and work function", "of": {"face": "(1 0 0)", "termination": "Ca3Cu4Si4, with Ca3Cu4Si4 at 2.05 Å beneath it as cut"}, "method": {"name": "r²SCAN on a slab", "program": "dft", "known_error": "In our r²SCAN tests, work functions were 0.2 eV too low on average and up to 0.7 (37 faces of 16 crystals), and five elements' mean surface energies within 21% of measurement; compounds' are untested."}, "notes": ["The surface stress is rough: in our test on one face of a metal, it went from 0.8 to 1.9 N/m with the mesh and the thickness.", "The cut breaks 16.5 Ca–Si (3.12 to 3.14 Å), 12.3 Ca–Cu (3.11 to 3.16 Å), 8.2 Cu–Si (2.34 to 2.40 Å) and 4.1 Cu–Cu (2.91 Å) bonds per nm², for the two new faces together.", "The slab is bare and stoichiometric. A learned potential (PET-OMat) chose its cut and starting positions, from which r²SCAN relaxed it. A reconstruction may have been missed, and no other thickness was tried."], "structure": {"cell": {"a": 4.094, "b": 4.136, "c": 23.497}, "sites": [["Ca", "2a", 0, 0, 0], ["Ca", "4j", 0.5, 0, 0.1498], ["Cu", "4i", 0, 0, 0.2495], ["Cu", "4j", 0.5, 0, 0.4021], ["Si", "4i", 0, 0, 0.45], ["Si", "4j", 0.5, 0, 0.3026]], "relaxed_in": "r²SCAN", "starting_structure": "a calculated one from the Alexandria database", "slab": {"atoms": 55, "thickness_A": 10.2, "surface_cell": {"a": 4.14, "b": 23.5, "gamma": 90.0}}}, "values": {"surface_energy_J_per_m2": 1.31, "work_function_eV": 3.82, "tensile_surface_stress_averaged_over_directions_N_per_m": 0.5, "outer_atoms_move_out_from_slab_middle_A": {"Si": {"least": 0.0, "greatest": 0.17}, "Cu": -0.2, "Ca": {"least": -0.23, "greatest": 0.06}}}, "ground_state": {"method": "r²SCAN", "program": "dft", "energy_above_hull_meV_per_atom": 6, "magnetic_order": "none"}, "run_times": {"this_property": ["The learned potential PET-OMat, first guess at the structure, which DFT may not use (11 atoms): 7 s on 4 vCPUs (Intel Xeon).", "The learned potential PET-OMat, screening and relaxations of candidate slabs, 3 runs (at most 112 atoms): from 30 s (1 face) to 5.2 min (15 faces) on 16 vCPUs (AMD EPYC), summing to 6.3 min.", "r²SCAN relaxation in a fixed cell, 3 runs (cell with vacuum): from 48 s (55 atoms, 18 k-points, 6 steps) to 77 s (55 atoms, 18 k-points, 5 steps) on 16 vCPUs, summing to 3.1 min.", "r²SCAN single point (44 atoms, 50 k-points, cell with vacuum): 5 s on one H100 GPU.", "r²SCAN single point, 2 runs (11 atoms): 4.4 min (1,344 k-points) and 4.8 min (1,250 k-points) on 4 vCPUs (Intel Xeon).", "r²SCAN single point, 3 runs: from 60 s (55 atoms, 42 k-points, cell with vacuum) to 2.4 min (11 atoms, 1,344 k-points) on 16 vCPUs, summing to 4.4 min.", "Together these used 4.3 vCPU-hours and 5 s of an H100.", "These runs were for 3 cuts of its faces together."]}}